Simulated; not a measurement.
{"formula": "Co3VSe2S2", "space_group": "Cmm2", "property": "magnetic ordering temperature, exchange couplings and magnons", "method": {"name": "r²SCAN linear response, with a classical Monte Carlo", "program": "The DFT code and UppASD 6.0.2"}, "notes": ["These values belong to the calculated collinear order, which may well not be the real one, and another order would have others.", "The spins are turned slightly, with all the electrons free to relax, and the energy is mapped on E = −Σ J e·e over pairs of unit vectors, so a positive J favours parallel spins.", "The model leaves out anisotropy, which can hold a collinear order against a small gain.", "The Curie–Weiss temperature is much rougher than an ordering temperature, and can have the wrong sign where couplings compete.", "A coupling's neighbours are the number of such pairs that an atom of its first site has, on average.", "With the same couplings, quantum spins S would have mean-field and Curie–Weiss temperatures (S + 1)/S times as large as these classical ones.", "An element's sites are numbered as they come in the structure.", "The remaining notes are on the crystal's structure and ground state.", "r²SCAN's large moments can open a gap in a chalcogenide or pnictide of Fe, Co or Ni that is really a metal, as FeSe is, though a real gap may also be over twice as wide.", "r²SCAN can choose the wrong magnetic order, or give one to a crystal that really has none.", "r²SCAN puts the magnetic metals Cr, Fe and Co too low in energy beside many of their compounds, so this crystal's energy above the hull may be too high."], "caution": "Some of these results are doubtful; see the notes after them.", "values": {"neel_temperature_K": null, "mean_field_temperature_K": null, "curie_weiss_temperature_K": -158, "model_keeps_the_order": false, "magnon_bandwidth_meV": null, "mean_spins_with_what_they_induce_μB": {"Co1": 1.8, "Co2": 1.83}, "chief_couplings": [{"pair": "Co1–Co2", "distance_Å": 3.64, "neighbours": 2, "spins": "opposed", "J_meV": -23.9}, {"pair": "Co1–Co2", "distance_Å": 3.64, "neighbours": 2, "spins": "parallel", "J_meV": 13.2}, {"pair": "Co1–Co2", "distance_Å": 3.98, "neighbours": 2, "spins": "opposed", "J_meV": -14.4}, {"pair": "Co1–Co2", "distance_Å": 3.98, "neighbours": 2, "spins": "parallel", "J_meV": 1.1}, {"pair": "Co2–Co2", "distance_Å": 3.74, "neighbours": 1, "spins": "parallel", "J_meV": -4.8}, {"pair": "Co2–Co2", "distance_Å": 3.74, "neighbours": 1, "spins": "parallel", "J_meV": -0.7}, {"pair": "Co2–Co2", "distance_Å": 3.89, "neighbours": 2, "spins": "opposed", "J_meV": -4.1}, {"pair": "Co2–Co2", "distance_Å": 5.4, "neighbours": 2, "spins": "opposed", "J_meV": 1.1}, {"pair": "Co2–Co2", "distance_Å": 5.4, "neighbours": 2, "spins": "opposed", "J_meV": -1.0}, {"pair": "Co1–Co1", "distance_Å": 5.37, "neighbours": 2, "spins": "parallel", "J_meV": 3.2}]}, "structure": {"cell": {"a": 7.486, "b": 7.789, "c": 5.37}, "sites": [["Co", "2a", 0, 0, 0], ["Co", "4c", 0.25, 0.25, 0.4548], ["V", "2a", 0, 0, 0.5015], ["Se", "4e", 0, 0.253, 0.7416], ["S", "4d", 0.24, 0, 0.2521]], "relaxed_in": "r²SCAN", "starting_structure": "a calculated one from the Open Quantum Materials Database"}, "ground_state": {"method": "r²SCAN", "program": "dft", "energy_above_hull_meV_per_atom": 33, "magnetic_order": "antiferromagnetic"}, "notes_on_the_results": {"notes": ["With all its spins parallel, the crystal lies 52 meV per spin above this order in r²SCAN, which is far more than in the model. So its spins don't follow the model, and none of these values can be relied on.", "In this calculation it is an insulator. The moment on V (0.16 μB) counts as induced, and not as a spin. Induced moments are by Hirshfeld's partitioning.", "All of one atom's couplings add up to: Co1 +112, Co2 +56.0 meV. In such a sum each counts as positive where it favours this order. The model fades them out between 7 and 14 Å, and each sum is of the faded ones, though the chief couplings are given whole. Pairs that the crystal's symmetry relates have different couplings in this order, which no Heisenberg model on a rigid lattice would give. One cause may be that the order strains the cell, so that the pairs' lengths differ from those listed by up to 0.05 Å. The couplings are therefore averaged for all but the magnons, and then add up to: Co1 +7.26, Co2 +3.85 meV. In the model, parallel spins lie 23 meV per spin above this order, with the structure held.", "Cooled in UppASD, the model ends in a spiral or canted state, 10 meV per spin below this order. That gain is 80.1% of the cooled state's energy. In that state the Co1–Co2 pairs at 3.64 Å that are parallel in this order have a mean cosine of −0.71, and the Co1–Co2 pairs at 3.98 Å that are parallel in this order have a mean cosine of −0.71.", "In a classical Monte Carlo (UppASD) the cooled state orders at 59 K, against 118 K in mean field. Since that state isn't the collinear order that was calculated, neither of its temperatures is given as a value. Couplings from small turns may not hold so far from the calculated order, so they suggest only that turning some spins would lower it.", "The response is on a k-mesh of 96 points, with a smearing of 0.05 eV.", "The remaining notes are on the crystal's structure and ground state.", "In its magnetic order, a distortion strains the crystal by up to 0.9% and shifts atoms by up to 0.07 Å, which is averaged out in the structure that is given."]}, "run_times": {"this_property": ["r²SCAN single point (16 atoms, 48 k-points, spin-polarised, light settings): 25 s on 4 vCPUs (AMD EPYC).", "r²SCAN single point with exchange couplings (16 atoms, 96 k-points, spin-polarised): 17 min on 16 vCPUs (Intel Xeon).", "UppASD, classical Heisenberg Monte Carlo temperature scan with the model's ground state and spin waves (6 spins and 704 couplings per cell, supercells of some thousands of spins): 3.4 min on 2 vCPUs (AMD EPYC).", "Together these used 4.7 vCPU-hours."]}}